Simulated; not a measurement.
{"formula": "Ca2CoIr2", "space_group": "Immm", "property": "Bader charges", "method": {"name": "r²SCAN, with Bader's analysis of the density", "program": "our DFT code", "known_error": "In our tests on over 100 crystals, our DFT code's and VASP's mean charges of an element differed by 0.01 e in the median, and by about 0.3 e at most, in perchlorates, where our DFT code's match a calculation with all the electrons."}, "notes": ["A Bader charge is not an oxidation state: in a salt it's usually smaller, and in an alloy it also counts how the atoms share the space.", "Our own script averages the atoms' charges, and gives any maximum of the density on a bond between two like atoms of a non-metal or metalloid to those atoms.", "Electrons between the atoms, as in an electride, count as an atom's unless the density has a maximum there.", "The values leave out spin–orbit coupling.", "The remaining notes are on the crystal's structure and ground state.", "r²SCAN puts the magnetic metals Cr, Fe and Co too low in energy beside many of their compounds, so one that has been made can seem unstable, most of all where that element is among its competing phases.", "r²SCAN can give a metal moments that are too large, or that the real one lacks, and can choose the wrong order."], "values": {"mean_charges_e": {"Ca": 1.36, "Co": -0.03, "Ir": -1.34}, "mean_basin_volumes_Å3": {"Ca": 13.6, "Co": 17.8, "Ir": 27.4}}, "structure": {"cell": {"a": 4.249, "b": 5.148, "c": 9.133}, "sites": [["Ca", "4i", 0, 0, 0.303], ["Co", "2b", 0, 0.5, 0.5], ["Ir", "4g", 0, 0.26, 0]], "relaxed_in": "r²SCAN", "starting_structure": "a calculated one from the Alexandria database"}, "ground_state": {"method": "r²SCAN", "program": "our DFT code", "energy_above_hull_meV_per_atom": 5, "magnetic_order": "antiferromagnetic"}, "run_times": {"this_property": ["Our DFT code, r²SCAN single point with Bader charges (10 atoms, 432 k-points, spin-polarised): 71 s on 16 vCPUs (AMD EPYC)."]}}